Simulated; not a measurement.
{"formula": "Sr15Ca", "space_group": "P4/mmm", "property": "magnetic moments under pressure", "method": {"name": "r²SCAN, from cells of slightly less and more volume with the shape and atoms relaxed, at 0 K", "program": "dft", "known_error": "In our tests of r²SCAN on three strongly magnetic metals, the net moment's fall with pressure was within 12% of the measured one in two of them, but three times too small in YFe₂, and in 29 crystals whose d ln m/d ln V was 1 or more, another meta-GGA found no magnetic order in half, and typically differed by a factor of two in the rest."}, "caution": "Some of these results are doubtful; see the notes after them.", "values": {"log_moment_slope_with_log_volume": null, "hydrostatic_bulk_modulus_GPa": 12.3}, "structure": {"cell": {"a": 6.084, "c": 24.287}, "sites": [["Sr", "1a", 0, 0, 0], ["Sr", "1b", 0, 0, 0.5], ["Sr", "1c", 0.5, 0.5, 0], ["Sr", "2g", 0, 0, 0.2541], ["Sr", "2h", 0.5, 0.5, 0.2538], ["Sr", "4i", 0, 0.5, 0.1271], ["Sr", "4i", 0, 0.5, 0.3804], ["Ca", "1d", 0.5, 0.5, 0.5]], "relaxed_in": "r²SCAN", "starting_structure": "a guess, made by putting other elements into another crystal's structure, and relaxing or resizing it with learned potentials"}, "ground_state": {"method": "r²SCAN", "program": "dft", "energy_above_hull_meV_per_atom": 6, "magnetic_order": "ferromagnetic"}, "notes_on_the_results": {"notes": ["With 2% less and more volume (steps of 0.02 in ln V), and the shape and atoms relaxed, in the same magnetic order, the pressure changes by +0.25 and −0.24 GPa, which is a bulk modulus of 12.3 GPa. Each 1% of volume changes a by 0.33% and c by 0.34%.", "The integral of the spin density's size, which is 0.28 μB per atom, changes by −3.49% when squeezed and by +1.28% when stretched. Those make no single slope, as where the spin state changes. The squeezed side alone gives a d ln m/d ln V of 1.75 and the stretched side 0.64, and neither counts as a result.", "Its elastic constants didn't settle whether the structure is mechanically stable, and these results are for it with its symmetry kept.", "The remaining notes are on the crystal's structure and ground state.", "DFT often gives a metal weak moments that the real one lacks, so this one's may not be real."]}, "run_times": {"this_property": ["r²SCAN relaxation in a fixed cell, 7 runs (16 atoms, 98 k-points, spin-polarised): from 42 s to 1.9 min (both of those: 1 step) on 16 vCPUs, summing to 8.7 min."]}}